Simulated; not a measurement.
{"material": "amorphous Si₇₉Al₁₁Mg₁₀ oxide", "family": "silicate glasses and oxynitrides", "design": {"base": "Si", "second": "Al", "second_percent": 11, "third": "Mg", "third_percent": 10, "fourth": null, "fourth_percent": 0, "nitrogen": 0}, "nominal_atomic_percent": {"Al": 3.87, "Mg": 3.51, "O": 64.85, "Si": 27.77}, "method": "One cell of this glass, which learned potentials quenched from the melt and DFT then relaxed. One cell's values scatter about the glass's. Springs kept the hot anions from pairing. So fast a quench leaves more disorder than a real glass has, and the composition may really crystallise or unmix. VASP then calculated the cells in r²SCAN+rVV10 at one k-point, without spin. A cell counts as relaxed if no force is over 0.15 eV/Å. A learned potential proposes how the ions follow a strain or a field, and directions in which it slides are pinned. That can leave one cell's modulus a fifth too high. The moduli are Voigt's averages, an upper bound. Neighbours are counted within 1.32 times the cation's usual distance to its three nearest anions, and their means are over the cations. The mean bond length averages each kind of bond's median. The formation energy is from the elements' crystals and molecules, whose runs had their own cutoff and k-meshes, with no correction. The electrons' responses are plain r²SCAN's. The spectrum is of independent electrons on a finer mesh, with the empty bands raised by HSE06's shift. Tauc's line is fitted where α is 30,000 to 200,000 per cm, and no gap is given where it ends well below the cells' lowest transitions. The index is at 633 nm, from ε∞ in a finite field, with that spectrum's dispersion.", "check_against_measurements": {"summary": "Against measurements on dense films and bulk glasses of oxides and oxynitrides, this method's mean error, and its root-mean-square error in a change, were: density 1% low and 5% (45 cases); Young's modulus 18% low and 21% (29 cases); index 1% high and 3% (34 cases); dielectric constant κ 3% low and 37% (76 cases); Tauc gap 13% low and 23% (31 cases, and 1 with no value). Over amorphous materials of all sorts, they were 1% high and 2% for 50 bond lengths, and 1% high and 13% for 53 coordination numbers. No formation energy or thermal conductivity was compared.", "properties": {"density": {"bar": "met", "least_change_taken_as_resolved": "12%"}, "Young's modulus": {"bar": "missed, with an error in a change of 21% (23% among films), against a bar of 11% and 64% for predicting no change", "least_change_taken_as_resolved": "26%"}, "refractive index": {"bar": "missed, with an error in a change of 4.1% among films, against a bar of 3.5% and 19% for predicting no change", "least_change_taken_as_resolved": "7%"}, "dielectric constant κ": {"bar": "missed, with an error in a change of 37% (45% among films), against a bar of 15% and 90% for predicting no change", "least_change_taken_as_resolved": "45%"}, "Tauc gap": {"bar": "missed, with an error in a change of 23%, against a bar of 9% and 39% for predicting no change", "least_change_taken_as_resolved": "26%"}, "mean bond length": {"bar": "missed, with an error in a change of 2.7% among films, against a bar of 2% and 22% for predicting no change", "least_change_taken_as_resolved": "4%"}, "mean coordination number": {"bar": "missed, with an error in a change of 13% (15% among films), against a bar of 10% and 69% for predicting no change", "least_change_taken_as_resolved": "17%"}}}, "atoms_in_the_cell": {"Al": 4, "Mg": 3, "O": 65, "Si": 28}, "density_g_per_cm3": 2.314, "youngs_modulus_gpa": 78.869, "mean_coordination": 4.114, "mean_bond_length_angstrom": 1.687, "formation_energy_ev_per_atom": -2.996, "static_dielectric_constant": 4.64, "refractive_index": 1.488, "tauc_gap_ev": 7.152, "bulk_modulus_gpa": 45.498, "shear_modulus_gpa": 32.561, "electronic_dielectric_constant": 2.189, "hse06_gap_between_levels_at_gamma_ev": 6.227, "failures": [], "structure_from_the_learned_potential": {"cubic_cell_side_angstrom": 11.319, "positions_angstrom": {"Al": [[9.407, 4.084, 6.191], [0.313, 6.886, 9.164], [7.331, 0.64, 1.814], [10.564, 1.491, 7.945]], "Mg": [[1.0, 0.26, 9.642], [0.66, 3.619, 10.426], [6.74, 10.628, 4.771]], "O": [[8.596, 9.369, 3.919], [7.826, 7.031, 5.087], [10.139, 8.269, 0.959], [3.976, 6.044, 10.006], [6.385, 5.225, 9.198], [3.784, 10.134, 3.42], [5.639, 10.126, 10.026], [4.654, 10.787, 1.009], [7.805, 4.275, 0.885], [3.939, 1.432, 3.477], [10.046, 2.66, 0.22], [1.086, 9.676, 9.637], [10.976, 4.708, 6.522], [9.074, 0.187, 7.412], [0.19, 2.896, 8.395], [10.122, 5.373, 0.32], [10.268, 0.917, 9.621], [3.394, 0.285, 10.296], [5.07, 0.889, 7.974], [8.851, 4.573, 4.638], [6.242, 4.951, 4.603], [3.027, 10.652, 7.382], [3.424, 9.022, 10.777], [3.215, 6.759, 1.085], [7.506, 0.922, 5.358], [6.139, 1.868, 1.988], [8.051, 9.347, 6.288], [2.038, 4.643, 11.265], [5.793, 7.684, 8.964], [2.187, 4.371, 7.323], [0.963, 9.552, 6.096], [5.546, 9.729, 7.423], [2.216, 0.294, 5.152], [10.27, 7.982, 5.537], [8.724, 4.028, 9.777], [10.131, 7.331, 9.874], [5.145, 8.388, 1.965], [5.717, 5.981, 1.087], [4.81, 11.196, 5.483], [10.875, 10.017, 2.808], [8.125, 4.442, 7.299], [4.574, 3.826, 2.848], [10.231, 9.244, 7.781], [0.68, 0.471, 7.513], [4.179, 2.675, 9.747], [4.407, 6.366, 3.384], [1.623, 7.217, 10.441], [3.696, 4.675, 5.225], [7.755, 6.1, 2.748], [7.79, 9.529, 8.844], [8.141, 0.775, 0.218], [3.698, 2.171, 0.967], [4.586, 3.313, 7.24], [1.216, 9.277, 0.901], [10.591, 11.064, 0.466], [4.43, 5.904, 7.477], [8.041, 6.867, 0.257], [6.686, 2.717, 8.759], [6.365, 10.61, 2.825], [1.629, 1.93, 10.549], [0.45, 5.171, 9.098], [9.717, 2.261, 6.435], [8.782, 0.405, 2.739], [0.687, 7.375, 7.561], [10.029, 0.036, 4.98]], "Si": [[7.692, 5.595, 4.284], [9.648, 6.992, 0.027], [4.604, 6.868, 1.873], [5.137, 6.206, 8.912], [7.306, 5.795, 1.24], [3.214, 1.874, 10.785], [1.648, 10.932, 6.54], [4.579, 10.977, 7.108], [4.733, 4.916, 4.024], [4.641, 2.314, 2.281], [7.492, 4.138, 8.716], [8.795, 9.895, 7.658], [8.969, 0.907, 5.883], [3.694, 4.597, 6.83], [4.978, 9.932, 2.327], [2.739, 6.009, 11.046], [4.28, 10.375, 10.829], [11.254, 8.495, 6.745], [9.68, 0.992, 11.147], [6.197, 9.214, 8.829], [1.814, 8.864, 10.762], [9.605, 10.656, 3.562], [8.744, 8.324, 5.173], [5.131, 2.424, 8.46], [9.155, 4.055, 0.014], [10.988, 9.65, 1.231], [0.617, 4.318, 7.72], [3.605, 0.146, 4.34]]}}, "structure_relaxed_by_dft": {"cubic_cell_side_angstrom": 11.293, "positions_angstrom": {"Al": [[9.392, 4.072, 6.175], [0.314, 6.877, 9.142], [7.313, 0.637, 1.816], [10.53, 1.482, 7.928]], "Mg": [[1.001, 0.257, 9.621], [0.647, 3.609, 10.402], [6.719, 10.604, 4.763]], "O": [[8.575, 9.338, 3.896], [7.802, 7.005, 5.089], [10.13, 8.246, 0.949], [3.957, 6.03, 9.997], [6.362, 5.208, 9.183], [3.766, 10.105, 3.409], [5.632, 10.122, 9.999], [4.628, 10.774, 1.005], [7.78, 4.259, 0.893], [3.931, 1.432, 3.456], [10.016, 2.645, 0.224], [1.067, 9.642, 9.608], [10.956, 4.706, 6.509], [9.048, 0.19, 7.402], [0.165, 2.892, 8.386], [10.102, 5.361, 0.332], [10.239, 0.906, 9.598], [3.372, 0.289, 10.262], [5.069, 0.882, 7.951], [8.838, 4.551, 4.618], [6.226, 4.919, 4.614], [3.021, 10.624, 7.367], [3.422, 8.998, 10.732], [3.191, 6.745, 1.1], [7.472, 0.927, 5.346], [6.138, 1.878, 1.992], [8.041, 9.329, 6.27], [2.029, 4.615, 11.25], [5.772, 7.67, 8.967], [2.194, 4.324, 7.318], [0.97, 9.531, 6.067], [5.544, 9.699, 7.399], [2.206, 0.314, 5.139], [10.252, 7.956, 5.516], [8.712, 4.036, 9.763], [10.092, 7.297, 9.834], [5.142, 8.376, 1.935], [5.69, 5.961, 1.073], [4.797, 11.169, 5.463], [10.863, 9.992, 2.812], [8.125, 4.456, 7.289], [4.558, 3.836, 2.834], [10.222, 9.22, 7.758], [0.674, 0.471, 7.498], [4.169, 2.675, 9.706], [4.428, 6.375, 3.391], [1.608, 7.195, 10.428], [3.671, 4.679, 5.212], [7.718, 6.088, 2.748], [7.785, 9.495, 8.832], [8.112, 0.754, 0.218], [3.698, 2.179, 0.952], [4.612, 3.312, 7.206], [1.235, 9.263, 0.905], [10.575, 11.036, 0.468], [4.407, 5.899, 7.468], [8.016, 6.853, 0.257], [6.695, 2.703, 8.743], [6.351, 10.591, 2.819], [1.613, 1.931, 10.523], [0.467, 5.164, 9.081], [9.688, 2.261, 6.419], [8.765, 0.411, 2.737], [0.705, 7.352, 7.538], [9.999, 0.025, 4.982]], "Si": [[7.67, 5.571, 4.283], [9.624, 6.974, 0.023], [4.592, 6.859, 1.868], [5.117, 6.194, 8.904], [7.279, 5.781, 1.237], [3.202, 1.884, 10.75], [1.644, 10.912, 6.522], [4.572, 10.946, 7.087], [4.722, 4.912, 4.021], [4.635, 2.323, 2.269], [7.483, 4.135, 8.701], [8.785, 9.87, 7.643], [8.935, 0.91, 5.871], [3.692, 4.584, 6.816], [4.964, 9.915, 2.316], [2.719, 5.99, 11.034], [4.268, 10.36, 10.796], [11.241, 8.469, 6.719], [9.652, 0.98, 11.123], [6.189, 9.194, 8.813], [1.812, 8.841, 10.734], [9.585, 10.629, 3.555], [8.724, 8.298, 5.156], [5.138, 2.415, 8.432], [9.132, 4.043, 0.027], [10.976, 9.627, 1.233], [0.621, 4.304, 7.707], [3.593, 0.15, 4.324]]}}, "run_times": ["melt and quench on the learned potential PET-MAD-S 1.6 (with VASP's single points, to correct its pressure), 6 runs (100 to 102 atoms): 3,183 to 8,749 s each on 4 vCPUs (AMD EPYC, Intel Xeon).", "r²SCAN+rVV10 relaxation in VASP, 6 runs (100 to 102 atoms): 252 to 607 s each on 16 vCPUs (AMD EPYC).", "r²SCAN response to a field in VASP, 4 runs (100 to 102 atoms): 1,159 to 1,453 s each on 16 vCPUs (AMD EPYC, Intel Xeon).", "r²SCAN response to a field in VASP (again, by damped steps, as the Born charges had missed their sum rule), 3 runs (100 to 102 atoms): 2,326 to 2,534 s each on 16 vCPUs (AMD EPYC).", "r²SCAN+rVV10 force constants in VASP, 4 runs (100 to 102 atoms): 354 to 738 s each on 16 vCPUs (AMD EPYC).", "r²SCAN+rVV10 elastic constants in VASP, 6 runs (100 to 102 atoms): 497 to 924 s each on 16 vCPUs (AMD EPYC, Intel Xeon).", "HSE06 levels in VASP, 4 runs (100 to 102 atoms): 102 to 164 s each on 16 vCPUs (AMD EPYC, Intel Xeon).", "r²SCAN optical spectrum in VASP, 4 runs (100 to 102 atoms): 374 to 702 s each on 16 vCPUs (AMD EPYC)."]}